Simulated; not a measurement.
{"defect": "a vacancy of Si", "place": "1.7 Å into the Si from interface 1, the upper (001) face of Si under SiO₂", "stack": "ZrO₂/SiO₂ on Si(001)", "series": ["the vacancy at site 85 in a stack of HfO₂/SiO₂ on Si(001), and in stacks of the same bonding, by the high-κ layer's share of Zr"], "model": "The clean cell has 289 atoms and is 10.9 × 10.9 Å in the plane. It repeats 16 Å of Si, 6 Å of amorphous SiO₂, 10 Å of amorphous ZrO₂ and 6 Å of amorphous SiO₂, with no vacuum. The cell is a periodic stack of 16 Å of Si(001), at its own r²SCAN lattice in the plane, and 10 Å of amorphous ZrO₂, of about 5.5 g/cm³, with 6 Å of amorphous SiO₂ between them on each side. The channel's two faces have 24 Si–O and 4 Si–H bonds, and 2 Si–Si between their own atoms. The film has just enough oxygen to close every shell. The learned potentials NEP89 and PET-MAD melted the film and cooled it over about 160 ps, with restraints that kept the faces' chosen bonds, the layers and a small dipole, and kept it from crystallising. It was chosen from several such quenches for a clean gap and a weak field in the channel, in r²SCAN, as HfO₂/SiO₂ on Si(001), whose elements were then changed. r²SCAN made and undid 12 defects in it, to let it settle, and relaxed its atoms and its period. A real interface has many local structures, and this is only one model.", "method": "Plane-wave PAW DFT in our DFT code, with waves that fade out about a cutoff of 510 eV and end at 561, the one k-point (¼, ¼, ¼) and 0.01 eV of Gaussian smearing. The meta-GGA r²SCAN and the screened hybrid HSE06 each relaxed all the atoms, at a fixed lattice. The learned potential PET-MAD, which knows no charge, relaxed 72 starts near this site and proposed 32 forms. Rough neutral single points, and then the relaxed states' orbitals, suggested which charges could be stable with the Fermi level between about -1.6 and 2.7 eV on HSE06's scale below. No charge past ±4 was tried, nor past ±2 in a cell that differs from the clean one only by an O atom or an added H. r²SCAN relaxed the likeliest forms, and some that were built by rule, with the charge +4, +3, +2, +1, 0, −1, −2, −3 or −4. In each charge that it held, it also relaxed any new form among the lowest two that another learned potential found from those forms and 32 or more distortions. That search had two rounds, whose starts and forms are counted together, repeats included. The second had more and other distortions, and handed up to twice as many forms to r²SCAN. HSE06 relaxed the lowest of them and further starts, with the charge +2, +1, 0, −1 or −2. Each charge's lowest state was then solved again, in every functional, with a free spin and a search for lower electronic states. A charge counts only if it stays at the defect. Its periodic images are removed by this study's own solution of Komsa and Pasquarello's model, with a Gaussian charge and a fitted dipole between layers of calculated permittivity, lined up at the far atoms. As a check, HSE06 relaxed each state again in a cell of twice the area, without that search. A layer's band edges are calculated apart, in the same functional on a k-mesh, and lined up by the potential at its inner atoms. They are the bulk material's, and lack a thin layer's confinement, though a monolayer's are those of the lone sheet. A crystal's have r²SCAN's shift from spin–orbit coupling, which nothing else has, and a glass's lie in the tails of its bands. No energy has vibrations or temperature.", "known_errors": "Against 10 measured levels of dangling bonds at Si and SiC under SiO₂, HSE06 was 0.58 eV off on average (28% of the gap). That failed our check, as it did no better between like cases than predicting no change. On Si its +1/0 levels were on average 0.31 eV too low (28%), and its 0/−1 levels 0.13 eV too high (12%). On SiC those of a C adatom over a second-layer C, which may not be the measured centre, were 2.01 eV too high (62%). Against 46 measured levels of main-group defects in bulk crystals, placed in the middle of such stacks' channels, HSE06 gave a value for 43, and was 0.13 eV off on average (7% of the gap). That missed our marks, but beat predicting no change between like cases. Against 24 measured levels of transition metals placed likewise, HSE06 was 0.18 eV off on average (13% of the gap). That passed our check. Against 9 measured levels in insulators, which are less surely assigned, HSE06 gave a value for 7, and was 0.54 eV off on average (8% of the insulator's calculated gap), mostly too low. That missed our marks, but beat predicting no change between like cases. Against 36 measured valence offsets at insulators, HSE06 was 0.73 eV off on average (36% of their size), mostly too low. That missed our marks, but beat predicting no change between like cases. HSE06's isotropic hyperfine couplings were a median of 22% from 9 measured ones. That missed our marks, but beat predicting no change between like cases. This stack's HSE06 barrier for holes from Si into amorphous SiO₂, as a mean over its interfaces, is 0.61 eV (14%) under the median of 4 laboratories' measurements. This stack's HSE06 barrier for electrons from the valence edge of Si into amorphous SiO₂, as a mean over its interfaces, is 0.63 eV (15%) under the median of 2 laboratories' measurements. A 4×4 k-mesh moved r²SCAN's formation energies of seven defects by up to 0.03 eV (about 1%) in a stack on Si that is 12 Å wide, and a Si vacancy's by 0.18 eV (about 5%) in one of 11 Å. The search for forms had one round unless the method says two, and it can miss a lower one, above all in a glass. After one round, a harder search put some charge over 0.1 eV lower in r²SCAN in 18 of 70 random defects, by 0.55 eV on average (19% of those formation energies) and up to 1.3. After two, a third round did so in 8 of 50 others, by 0.47 eV on average (23% of those formation energies) and up to 1.0. A state with fewer than two unpaired electrons had our DFT code's light search for lower electronic states, and its standard one lowered none of 180 such states. In 139 defects, VASP's r²SCAN levels on the same structures differed by 0.02 eV on average (0.8% of the first layer's HSE06 gap).", "notes": ["In r²SCAN charge +1 lies 0.70 eV lower, by its relaxation alone, once the defect has moved to a site nearby, which isn't counted here.", "In r²SCAN charge −2 lies 0.50 eV lower, by its relaxation alone, once the defect has moved to a site nearby, which isn't counted here.", "In HSE06's charge +2 and +1 a neighbouring O has moved into the vacant site and left its own, which makes another defect. So a level between such a charge and another joins two different defects.", "In HSE06 these atoms have left their sites in the clean stack, by up to 2.6 Å: in charge +1, O97; in charge 0, −1 and −2, O99. The energies and levels of such a charge include that rearrangement.", "In charge −2 the atoms ended in different forms in HSE06 and r²SCAN, so part of their difference is one of structure.", "A cell of twice the area moves HSE06's energy of charge −2 by +0.27 eV, so the values aren't converged to better than that.", "At a level outside the gap of Si, one of the two charges would in time give its carrier to those bands. It stays at the defect here, since this thin cell's gap is wider or its own atoms hold it."], "conventions": "Edges, levels and orbitals count from each functional's own valence edge of Si, where that layer comes nearest to the defect. A formation energy has the Fermi level there, and exchanges atoms with Si. A solid element has its r²SCAN structure, a dense k-mesh, and no spin unless it's Cr, Mn, Fe, Co or Ni. Atoms keep their numbers in the clean stack. The near atoms' places count from the defect's centre, with z across the layers. Each is at its periodic image nearest that, so a bond may cross the cell's edge. An IAO charge is an atom's charge in our DFT code's intrinsic atomic orbitals. A distortion includes any shift of whole layers against each other, which so small a cell can exaggerate.", "the_site_in_the_clean_stack_in_HSE06": {"atoms": [{"atom": "Si85", "bonds_angstrom": ["Si 2.368", "Si 2.370", "Si 2.381", "Si 2.390"], "bond_angles_degrees": [99.9, 102.3, 106.9, 113.9, 114.7, 116.5], "iao_charge": -0.18}], "distances_between_its_neighbours_angstrom": [3.64, 3.72, 3.82, 3.97, 4.01, 4.05]}, "band_edges_eV": {"HSE06": {"Si": {"valence": 0.0, "conduction": 1.13}, "amorphous SiO₂": {"valence": -3.97, "conduction": 3.5}, "amorphous ZrO₂": {"valence": -3.09, "conduction": 1.97}}, "HISS": {"Si": {"valence": 0.0, "conduction": 1.41}, "amorphous SiO₂": {"valence": -4.46, "conduction": 4.09}, "amorphous ZrO₂": {"valence": -3.52, "conduction": 2.33}}, "TASK": {"Si": {"valence": 0.0, "conduction": 1.0}, "amorphous SiO₂": {"valence": -3.75, "conduction": 4.75}, "amorphous ZrO₂": {"valence": -2.84, "conduction": 1.84}}, "r²SCAN": {"Si": {"valence": 0.0, "conduction": 0.76}, "amorphous SiO₂": {"valence": -3.38, "conduction": 2.99}, "amorphous ZrO₂": {"valence": -2.63, "conduction": 1.36}}, "G₀W₀ from HSE06, in the bulk crystal, on HSE06's scale, with no like correction to the defect's levels": {"known_error": "G₀W₀'s edges aren't shown to be better than the hybrids'. It has no vertex terms or vibrations, its gap of Si is 1.41 eV, or 26% over the 1.12 measured at room temperature, and a start from r²SCAN made seven crystals' gaps 6 to 15% narrower.", "Si": {"valence": -0.55, "conduction": 0.86}}}, "lowest held charges as the Fermi level rises through the gap of Si": {"HSE06": ["+1", "0", "−1"], "HISS": ["+2", "+1", "0", "−1"], "TASK": ["+1", "0", "−1"], "r²SCAN": ["+1", "0", "−1"]}, "charge_transition_levels": [{"charges": "+2/+1", "eV": {"HSE06": -0.03, "HISS": 0.02, "TASK": -0.11}, "against Si": {"under the valence edge": ["HSE06", "TASK"], "in the gap": ["HISS"]}, "in_HSE06": {"both_charges_can_be_the_lowest": true, "mass_weighted_distortion_angstrom_root_u": 2.3, "from the edges of Si, eV": {"over_valence": -0.03, "under_conduction": 1.15}, "from the edges of amorphous SiO₂, eV": {"over_valence": 3.94, "under_conduction": 3.53}, "from the edges of amorphous ZrO₂, eV": {"over_valence": 3.07, "under_conduction": 1.99}, "at the fixed atoms of charge +2": {"vertical_level_eV": 0.19, "relaxation_energy_eV": 0.21}, "eV in a cell of twice the area": -0.04}}, {"charges": "+1/0", "eV": {"HSE06": 0.37, "HISS": 0.7, "TASK": 0.1, "r²SCAN": 0.04}, "against Si": {"in the gap": ["HSE06", "HISS", "TASK", "r²SCAN"]}, "in_HSE06": {"both_charges_can_be_the_lowest": true, "mass_weighted_distortion_angstrom_root_u": 18.3, "note": "The two charges differ in their bonds, so the distortion and any relaxation energy include that rebonding, which may have a barrier.", "from the edges of Si, eV": {"over_valence": 0.37, "under_conduction": 0.75}, "from the edges of amorphous SiO₂, eV": {"over_valence": 4.34, "under_conduction": 3.13}, "from the edges of amorphous ZrO₂, eV": {"over_valence": 3.47, "under_conduction": 1.6}, "at the fixed atoms of charge +1": {"vertical_level_eV": 0.96, "relaxation_energy_eV": 0.58}, "eV in a cell of twice the area": 0.22}}, {"charges": "0/−1", "eV": {"HSE06": 0.65, "HISS": 0.84, "TASK": 0.47, "r²SCAN": 0.38}, "against Si": {"in the gap": ["HSE06", "HISS", "TASK", "r²SCAN"]}, "in_HSE06": {"both_charges_can_be_the_lowest": true, "mass_weighted_distortion_angstrom_root_u": 2.3, "from the edges of Si, eV": {"over_valence": 0.65, "under_conduction": 0.48}, "from the edges of amorphous SiO₂, eV": {"over_valence": 4.61, "under_conduction": 2.86}, "from the edges of amorphous ZrO₂, eV": {"over_valence": 3.74, "under_conduction": 1.32}, "at the fixed atoms of charge 0": {"vertical_level_eV": 0.84, "relaxation_energy_eV": 0.2}, "at the fixed atoms of charge −1": {"vertical_level_eV": 0.47, "relaxation_energy_eV": 0.18}, "eV in a cell of twice the area": 0.81}}, {"charges": "−1/−2", "eV": {"HSE06": 1.18, "HISS": 1.53, "TASK": 1.1}, "against Si": {"over the conduction edge": ["HSE06", "HISS", "TASK", "r²SCAN"]}, "in_HSE06": {"both_charges_can_be_the_lowest": true, "mass_weighted_distortion_angstrom_root_u": 2.1, "from the edges of Si, eV": {"over_valence": 1.18, "under_conduction": -0.05}, "from the edges of amorphous SiO₂, eV": {"over_valence": 5.14, "under_conduction": 2.33}, "from the edges of amorphous ZrO₂, eV": {"over_valence": 4.27, "under_conduction": 0.79}, "at the fixed atoms of charge −2": {"vertical_level_eV": 0.99, "relaxation_energy_eV": 0.19}, "eV in a cell of twice the area": 1.39}}], "U = E(q+1) + E(q−1) − 2E(q), in eV, by q": {"+1": {"HSE06": 0.4, "HISS": 0.68, "TASK": 0.21}, "0": {"HSE06": 0.27, "HISS": 0.14, "TASK": 0.37, "r²SCAN": 0.34}, "−1": {"HSE06": 0.53, "HISS": 0.69, "TASK": 0.63}}, "charge_states": [{"charge": "+2", "formation_energy_eV": {"HSE06": 3.17, "HISS": 3.2}, "in_HSE06": {"net_spin_moment_mu_B": 0, "atoms": [{"atom": "Si77", "bonds_angstrom": {"Si82": 2.306, "Si69": 2.317, "Si66": 2.338}, "bond_angles_degrees": [117.0, 117.9, 118.8], "iao_charge": 0.24, "iao_charge_in_the_clean_stack": 0.0}, {"atom": "Si94", "bonds_angstrom": {"O105": 1.63, "O97": 1.692, "Si86": 2.359, "Si91": 2.428}, "bond_angles_degrees": [98.7, 105.4, 105.7, 110.6, 113.0, 123.1], "iao_charge": 1.06, "iao_charge_in_the_clean_stack": 1.07}, {"atom": "Si80", "bonds_angstrom": {"O97": 1.707, "Si70": 2.363, "Si88": 2.367, "Si71": 2.399}, "bond_angles_degrees": [103.4, 105.4, 106.0, 106.9, 111.9, 123.3], "iao_charge": 0.53, "iao_charge_in_the_clean_stack": 0.0}, {"atom": "Si95", "bonds_angstrom": {"O106": 1.563, "O99": 1.579, "Si84": 2.286}, "bond_angles_degrees": [113.5, 120.3, 123.8], "iao_charge": 1.34, "iao_charge_in_the_clean_stack": 1.08}, {"atom": "Si91", "bonds_angstrom": {"H102": 1.463, "Si81": 2.32, "Si88": 2.323, "Si94": 2.428}, "bond_angles_degrees": [101.4, 104.3, 104.4, 109.4, 113.3, 123.4], "iao_charge": 0.03, "iao_charge_in_the_clean_stack": 0.67}, {"atom": "O97", "bonds_angstrom": {"Si94": 1.692, "Si80": 1.707}, "bond_angles_degrees": [124.1], "iao_charge": -0.89, "iao_charge_in_the_clean_stack": -0.89}], "distances_across_the_defect_angstrom": {"Si94–Si80": 3.0, "Si77–Si80": 4.19, "Si80–Si95": 4.23, "Si77–Si94": 4.4, "Si94–Si95": 4.49, "Si77–Si95": 5.05}, "new_bonds_angstrom": {"Si80–O97": 1.71, "Si91–Si94": 2.43}, "broken_bonds_angstrom": {"Si91–O97": 3.16}, "largest_move_of_a_host_atom_angstrom": {"within 5 Å": 2.67, "beyond": 0.71}, "localised_orbitals": [{"eV": 0.18, "spin": "both", "filling": 0.0, "share_on_the_near_atoms": 0.6, "largest_shares": {"Si77": 0.39}}, {"eV": 0.82, "spin": "both", "filling": 0.0, "share_on_the_near_atoms": 0.44, "largest_shares": {"Si95": 0.17, "Si84": 0.05, "Si92": 0.05, "Si93": 0.04}}], "included_correction_for_periodic_images_eV": -0.24, "near_atoms_angstrom": {"O97": [0.85, -0.02, -0.17], "Si94": [1.84, -0.85, 0.92], "Si80": [1.42, 1.09, -1.33], "O105": [-1.37, 2.23], "Si77": [-1.61, -1.78, -1.66], "Si95": [-1.49, 2.09, 1.58], "O99": [0.03, 2.51, 1.67], "Si71": [-0.02, 2.45, -2.69], "Si88": [2.75, 2.58, -0.05], "O106": [-2.06, 1.5, 2.9], "Si91": [3.67, 0.74], "Si86": [2.73, -2.79, -0.08], "Si66": [-2.75, -0.1, -2.8], "Si70": [2.72, -0.16, -2.86], "Si82": [-2.76, -2.89, 0.01], "Si69": [0.07, -2.91, -2.8], "Si84": [-2.91, 2.82, -0.07], "Si96": [1.25, 3.64, 1.43], "H102": [4.37, 1.08, 2.27], "Si81": [5.32, -0.2, -0.32]}}, "change of HSE06's formation energy in a cell of twice the area, eV": 0.06}, {"charge": "+1", "formation_energy_eV": {"HSE06": 3.14, "HISS": 3.22, "r²SCAN": 3.34}, "in_HSE06": {"net_spin_moment_mu_B": 1, "atoms": [{"atom": "Si77", "bonds_angstrom": {"Si69": 2.33, "Si82": 2.333, "Si66": 2.338}, "bond_angles_degrees": [111.5, 111.7, 112.5], "iao_charge": -0.03, "iao_charge_in_the_clean_stack": 0.0}, {"atom": "Si94", "bonds_angstrom": {"O105": 1.637, "O97": 1.676, "Si86": 2.359, "Si91": 2.428}, "bond_angles_degrees": [97.2, 105.3, 106.8, 111.3, 112.4, 123.7], "iao_charge": 1.05, "iao_charge_in_the_clean_stack": 1.07}, {"atom": "Si80", "bonds_angstrom": {"O97": 1.699, "Si88": 2.361, "Si70": 2.363, "Si71": 2.404}, "bond_angles_degrees": [100.7, 105.1, 106.7, 107.3, 112.4, 124.7], "iao_charge": 0.53, "iao_charge_in_the_clean_stack": 0.0}, {"atom": "Si95", "bonds_angstrom": {"O106": 1.57, "O99": 1.58, "Si84": 2.285}, "bond_angles_degrees": [111.8, 120.8, 124.5], "iao_charge": 1.33, "iao_charge_in_the_clean_stack": 1.08}, {"atom": "Si91", "bonds_angstrom": {"H102": 1.466, "Si81": 2.317, "Si88": 2.329, "Si94": 2.428}, "bond_angles_degrees": [100.8, 103.6, 104.8, 109.9, 112.7, 124.4], "iao_charge": 0.02, "iao_charge_in_the_clean_stack": 0.67}, {"atom": "O97", "bonds_angstrom": {"Si94": 1.676, "Si80": 1.699}, "bond_angles_degrees": [126.5], "iao_charge": -0.89, "iao_charge_in_the_clean_stack": -0.89}], "distances_across_the_defect_angstrom": {"Si94–Si80": 3.01, "Si77–Si80": 3.92, "Si77–Si94": 4.18, "Si80–Si95": 4.19, "Si94–Si95": 4.5, "Si77–Si95": 4.74}, "new_bonds_angstrom": {"Si80–O97": 1.7, "Si91–Si94": 2.43}, "broken_bonds_angstrom": {"Si91–O97": 3.12}, "largest_move_of_a_host_atom_angstrom": {"within 5 Å": 2.58, "beyond": 0.63}, "hirshfeld_spins": {"Si77": 0.53}, "hyperfine_couplings_MHz": [{"atom": "Si77", "isotope": "Si-29", "isotropic": -271.4, "principal_values": [-406.6, -204.1, -203.5]}, {"atom": "Si74", "isotope": "Si-29", "isotropic": -38.0, "principal_values": [-49.2, -33.1, -31.6]}, {"atom": "O97", "isotope": "O-17", "isotropic": -35.8, "principal_values": [-44.7, -31.5, -31.3]}, {"atom": "Si69", "isotope": "Si-29", "isotropic": 8.8, "principal_values": [6.1, 9.3, 11.1]}], "localised_orbitals": [{"eV": -0.34, "spin": "up", "filling": 1.0, "share_on_the_near_atoms": 0.56, "largest_shares": {"Si77": 0.34}}, {"eV": 0.93, "spin": "down", "filling": 0.0, "share_on_the_near_atoms": 0.58, "largest_shares": {"Si77": 0.2, "Si95": 0.14, "Si84": 0.04, "O97": 0.04}}, {"eV": 1.08, "spin": "up", "filling": 0.0, "share_on_the_near_atoms": 0.47, "largest_shares": {"Si95": 0.22, "Si84": 0.06, "Si92": 0.06, "O99": 0.04}}, {"eV": 1.23, "spin": "down", "filling": 0.0, "share_on_the_near_atoms": 0.48, "largest_shares": {"Si77": 0.18, "Si95": 0.07, "Si82": 0.04, "Si69": 0.03}}], "included_correction_for_periodic_images_eV": -0.04, "near_atoms_angstrom": {"O97": [0.92, 0.03, -0.11], "Si80": [1.43, 1.11, -1.32], "Si94": [1.89, -0.83, 0.94], "Si77": [-1.43, -1.57, -1.49], "O105": [1.08, -1.36, 2.26], "Si95": [-1.48, 2.08, 1.53], "O99": [0.03, 2.53, 1.67], "Si71": [-0.03, 2.45, -2.68], "Si88": [2.76, 2.59, -0.05], "O106": [-2.03, 1.47, 2.87], "Si86": [2.74, -2.78, -0.09], "Si66": [-2.74, -0.13, -2.79], "Si91": [3.72, 0.76], "Si70": [2.71, -0.16, -2.86], "Si82": [-2.75, -2.87, -0.07], "Si69": [0.01, -2.87, -2.77], "Si84": [-2.91, 2.82, -0.09], "Si96": [1.25, 3.66, 1.42], "H102": [4.43, 1.14, 2.26], "Si81": [5.35, -0.19, -0.32]}}, "change of HSE06's formation energy in a cell of twice the area, eV": 0.04, "higher_forms_without_the_electronic_search": {"r²SCAN": [{"eV_higher": 0.25, "net_spin_moment_mu_B": 1, "new_bonds_angstrom": {"Si91–Si94": 2.48, "Si95–O97": 1.67}, "broken_bonds_angstrom": {"Si91–O97": 3.47}}, {"eV_higher": 1.05, "net_spin_moment_mu_B": 1, "new_bonds_angstrom": {"Si94–O98": 1.91}}]}}, {"charge": "0", "formation_energy_eV": {"HSE06": 3.51, "HISS": 3.92, "r²SCAN": 3.38}, "in_HSE06": {"net_spin_moment_mu_B": 0, "atoms": [{"atom": "Si77", "bonds_angstrom": {"Si69": 2.344, "Si66": 2.362, "Si82": 2.516}, "bond_angles_degrees": [99.7, 101.0, 112.3], "iao_charge": -0.01, "iao_charge_in_the_clean_stack": 0.0}, {"atom": "Si94", "bonds_angstrom": {"O105": 1.625, "O97": 1.636, "O99": 1.677, "Si86": 2.471}, "bond_angles_degrees": [96.1, 98.6, 105.3, 106.0, 109.3, 139.4], "iao_charge_in_the_clean_stack": 1.07}, {"atom": "Si80", "bonds_angstrom": {"Si71": 2.335, "Si70": 2.344, "Si88": 2.49}, "bond_angles_degrees": [99.7, 102.7, 111.7], "iao_charge": -0.01, "iao_charge_in_the_clean_stack": 0.0}, {"atom": "Si95", "bonds_angstrom": {"O106": 1.636, "O99": 1.68, "Si96": 2.445, "Si84": 2.546}, "bond_angles_degrees": [96.1, 103.0, 105.2, 107.1, 115.4, 130.4], "iao_charge": 1.0, "iao_charge_in_the_clean_stack": 1.08}, {"atom": "Si96", "bonds_angstrom": {"O107": 1.678, "Si88": 2.386, "Si95": 2.445, "Si87": 2.459}, "bond_angles_degrees": [97.0, 101.1, 104.2, 113.1, 115.0, 122.7], "iao_charge": 0.52, "iao_charge_in_the_clean_stack": 1.08}, {"atom": "O99", "bonds_angstrom": {"Si94": 1.677, "Si95": 1.68}, "bond_angles_degrees": [159.2], "iao_charge": -0.89, "iao_charge_in_the_clean_stack": -0.91}], "distances_across_the_defect_angstrom": {"Si77–Si80": 3.09, "Si94–Si95": 3.3, "Si94–Si80": 3.51, "Si80–Si95": 3.55, "Si77–Si94": 3.86, "Si77–Si95": 4.12}, "new_bonds_angstrom": {"Si94–O99": 1.68, "Si95–Si96": 2.44}, "broken_bonds_angstrom": {"Si96–O99": 3.31}, "largest_move_of_a_host_atom_angstrom": {"within 5 Å": 2.43, "beyond": 0.31}, "localised_orbitals": [{"eV": 0.82, "spin": "both", "filling": 0.0, "share_on_the_near_atoms": 0.64, "largest_shares": {"Si77": 0.19, "Si80": 0.19, "Si88": 0.06, "Si82": 0.06}}], "included_correction_for_periodic_images_eV": 0.0, "near_atoms_angstrom": {"O99": [0.23, 0.27, 1.16], "Si94": [1.48, -0.83, 1.28], "Si80": [1.04, 1.05, -1.65], "Si77": [-1.12, -1.16, -1.55], "Si95": [-0.65, 1.68], "O97": [2.81, 0.03, 1.69], "O105": [1.08, -1.8, 2.52], "O106": [-1.48, 1.5, 2.8], "Si88": [2.46, 2.54, -0.24], "Si86": [2.58, -2.58, -0.07], "Si84": [-2.58, 2.68, 0.07], "Si82": [-2.61, -2.66, -0.18], "Si96": [1.0, 3.48], "Si66": [-2.71, 0.02, -2.83], "Si71": [-0.1, 2.65, -2.9], "Si69": [0.02, -2.78, -2.8], "Si70": [2.63, -0.09, -2.95], "O107": [1.7, 3.74, 2.9], "Si87": [-0.06, 5.28, 0.1]}}, "change of HSE06's formation energy in a cell of twice the area, eV": -0.11, "higher_forms_without_the_electronic_search": {"HSE06": [{"eV_higher": 0.05, "net_spin_moment_mu_B": 0, "new_bonds_angstrom": {"Si77–O99": 1.69, "Si80–O99": 1.69, "Si91–Si94": 2.43, "Si95–Si96": 2.42, "Si95–O97": 1.67}, "broken_bonds_angstrom": {"Si91–O97": 3.25, "Si95–O99": 3.27, "Si96–O99": 4.59}}], "r²SCAN": [{"eV_higher": 0.13, "net_spin_moment_mu_B": 0, "new_bonds_angstrom": {"Si80–O97": 1.69, "Si91–Si94": 2.43}, "broken_bonds_angstrom": {"Si91–O97": 3.08}}, {"eV_higher": 0.27, "net_spin_moment_mu_B": 0}, {"eV_higher": 0.31, "net_spin_moment_mu_B": 0, "new_bonds_angstrom": {"Si86–O105": 1.67, "Si94–O99": 1.66, "Si94–Si251": 2.34, "Si95–Si96": 2.44}, "broken_bonds_angstrom": {"Si86–Si94": 3.11, "Si96–O99": 3.27, "O105–Si251": 3.43}}, {"eV_higher": 0.49, "net_spin_moment_mu_B": 0, "new_bonds_angstrom": {"Si94–Si251": 2.4, "Si95–O105": 1.67}, "broken_bonds_angstrom": {"O105–Si251": 3.15}}, {"eV_higher": 0.65, "net_spin_moment_mu_B": 0}, {"eV_higher": 1.13, "net_spin_moment_mu_B": 0, "new_bonds_angstrom": {"Si94–O98": 1.88}}]}}, {"charge": "−1", "formation_energy_eV": {"HSE06": 4.16, "HISS": 4.76, "r²SCAN": 3.76}, "in_HSE06": {"net_spin_moment_mu_B": 1, "atoms": [{"atom": "Si77", "bonds_angstrom": {"Si69": 2.343, "Si66": 2.366, "Si82": 2.428}, "bond_angles_degrees": [101.2, 102.2, 107.9], "iao_charge": -0.14, "iao_charge_in_the_clean_stack": 0.0}, {"atom": "Si94", "bonds_angstrom": {"O105": 1.641, "O97": 1.641, "O99": 1.667, "Si86": 2.469}, "bond_angles_degrees": [95.0, 99.2, 102.7, 105.9, 107.8, 142.9], "iao_charge": 1.39, "iao_charge_in_the_clean_stack": 1.07}, {"atom": "Si80", "bonds_angstrom": {"Si71": 2.328, "Si70": 2.339, "Si88": 2.403}, "bond_angles_degrees": [102.4, 105.2, 109.0], "iao_charge": -0.17, "iao_charge_in_the_clean_stack": 0.0}, {"atom": "Si95", "bonds_angstrom": {"O106": 1.653, "O99": 1.664, "Si96": 2.454, "Si84": 2.541}, "bond_angles_degrees": [95.8, 103.7, 104.3, 106.9, 113.7, 132.2], "iao_charge": 1.0, "iao_charge_in_the_clean_stack": 1.08}, {"atom": "Si96", "bonds_angstrom": {"O107": 1.695, "Si88": 2.382, "Si95": 2.454, "Si87": 2.456}, "bond_angles_degrees": [99.4, 101.5, 103.5, 112.0, 115.0, 122.3], "iao_charge": 0.5, "iao_charge_in_the_clean_stack": 1.08}, {"atom": "O99", "bonds_angstrom": {"Si95": 1.664, "Si94": 1.667}, "bond_angles_degrees": [159.8], "iao_charge": -0.89, "iao_charge_in_the_clean_stack": -0.91}], "distances_across_the_defect_angstrom": {"Si94–Si95": 3.28, "Si77–Si80": 3.36, "Si94–Si80": 3.44, "Si80–Si95": 3.48, "Si77–Si94": 3.79, "Si77–Si95": 4.09}, "new_bonds_angstrom": {"Si94–O99": 1.67, "Si95–Si96": 2.45}, "broken_bonds_angstrom": {"Si96–O99": 3.34}, "largest_move_of_a_host_atom_angstrom": {"within 5 Å": 2.43, "beyond": 0.31}, "hirshfeld_spins": {"Si77": 0.25, "Si80": 0.23, "Si88": 0.06, "Si82": 0.06}, "hyperfine_couplings_MHz": [{"atom": "Si77", "isotope": "Si-29", "isotropic": -448.6, "principal_values": [-500.8, -424.7, -420.3]}, {"atom": "Si80", "isotope": "Si-29", "isotropic": -377.3, "principal_values": [-429.9, -353.1, -348.9]}, {"atom": "Si82", "isotope": "Si-29", "isotropic": -72.3, "principal_values": [-80.9, -69.4, -66.5]}, {"atom": "Si88", "isotope": "Si-29", "isotropic": -57.9, "principal_values": [-66.6, -55.2, -51.9]}], "localised_orbitals": [{"eV": -0.22, "spin": "up", "filling": 1.0, "share_on_the_near_atoms": 0.49, "largest_shares": {"Si77": 0.13, "Si80": 0.12, "Si70": 0.04, "Si69": 0.03}}, {"eV": 0.09, "spin": "down", "filling": 1.0, "share_on_the_near_atoms": 0.63, "largest_shares": {"Si77": 0.18, "Si80": 0.18, "Si69": 0.04, "Si70": 0.04}}, {"eV": 0.53, "spin": "up", "filling": 1.0, "share_on_the_near_atoms": 0.67, "largest_shares": {"Si80": 0.21, "Si77": 0.2, "Si88": 0.05, "Si82": 0.05}}, {"eV": 1.36, "spin": "down", "filling": 0.0, "share_on_the_near_atoms": 0.62, "largest_shares": {"Si77": 0.19, "Si80": 0.18, "Si88": 0.05, "Si82": 0.05}}], "included_correction_for_periodic_images_eV": -0.08, "near_atoms_angstrom": {"O99": [0.19, 0.25, 1.25], "Si94": [1.47, -0.82, 1.25], "Si77": [-1.19, -1.25, -1.41], "Si80": [1.15, 1.15, -1.56], "Si95": [-0.64, 1.69, 1.38], "O97": [2.79, 0.06, 1.66], "O105": [1.11, -1.8, 2.51], "O106": [-1.47, 1.55, 2.8], "Si86": [2.56, -2.58, -0.09], "Si88": [2.54, 2.61, -0.24], "Si84": [-2.59, 2.66, 0.06], "Si82": [-2.68, -2.74, -0.2], "Si66": [-2.69, -0.05, -2.79], "Si96": [1.02, 3.49, 1.37], "Si71": [-0.05, 2.65, -2.87], "Si69": [-0.04, -2.77, -2.77], "Si70": [2.63, -0.04, -2.92], "O107": [1.69, 3.74, 2.91], "Si87": [-0.07, 5.28, 0.1]}}, "change of HSE06's formation energy in a cell of twice the area, eV": 0.06, "higher_forms_without_the_electronic_search": {"r²SCAN": [{"eV_higher": 0.2, "net_spin_moment_mu_B": 1, "new_bonds_angstrom": {"Si91–Si94": 2.47, "Si95–O97": 1.65}, "broken_bonds_angstrom": {"Si91–O97": 3.44}}, {"eV_higher": 0.28, "net_spin_moment_mu_B": 1, "new_bonds_angstrom": {"Si80–O99": 1.69, "Si94–O99": 1.64, "Si95–Si96": 2.43}, "broken_bonds_angstrom": {"Si95–O99": 3.13, "Si96–O99": 3.71}}, {"eV_higher": 0.34, "net_spin_moment_mu_B": 1, "new_bonds_angstrom": {"Si77–O99": 1.68, "Si94–O99": 1.65, "Si95–Si96": 2.45}, "broken_bonds_angstrom": {"Si95–O99": 3.44, "Si96–O99": 5.01}}, {"eV_higher": 0.41, "net_spin_moment_mu_B": 1}, {"eV_higher": 0.56, "net_spin_moment_mu_B": 1, "new_bonds_angstrom": {"Si84–O106": 1.66, "Si94–O99": 1.66, "Si95–Si96": 2.48, "Si95–Si160": 2.43}, "broken_bonds_angstrom": {"Si84–Si95": 3.19, "Si96–O99": 3.36, "O106–Si160": 3.3}}, {"eV_higher": 0.62, "net_spin_moment_mu_B": 1, "new_bonds_angstrom": {"Si80–Si94": 2.56}, "broken_bonds_angstrom": {"Si70–Si80": 2.76}}, {"eV_higher": 0.82, "net_spin_moment_mu_B": 1}, {"eV_higher": 1.21, "net_spin_moment_mu_B": 1, "new_bonds_angstrom": {"Si86–O97": 1.66, "Si91–Si94": 2.5, "Si94–Si95": 2.57}, "broken_bonds_angstrom": {"Si86–Si94": 3.14, "Si91–O97": 3.29}}]}}, {"charge": "−2", "formation_energy_eV": {"HSE06": 5.34, "HISS": 6.29, "r²SCAN": 5.16}, "in_HSE06": {"net_spin_moment_mu_B": 0, "atoms": [{"atom": "Si77", "bonds_angstrom": {"Si69": 2.353, "Si66": 2.386, "Si82": 2.395}, "bond_angles_degrees": [99.6, 100.0, 102.4], "iao_charge": -0.27, "iao_charge_in_the_clean_stack": 0.0}, {"atom": "Si94", "bonds_angstrom": {"O97": 1.65, "O105": 1.662, "O99": 1.663, "Si86": 2.476}, "bond_angles_degrees": [93.2, 99.3, 99.6, 105.4, 105.8, 147.4], "iao_charge": 1.36, "iao_charge_in_the_clean_stack": 1.07}, {"atom": "Si80", "bonds_angstrom": {"Si71": 2.336, "Si70": 2.347, "Si88": 2.363}, "bond_angles_degrees": [101.7, 104.7, 104.9], "iao_charge": -0.28, "iao_charge_in_the_clean_stack": 0.0}, {"atom": "Si95", "bonds_angstrom": {"O99": 1.653, "O106": 1.671, "Si96": 2.453, "Si84": 2.536}, "bond_angles_degrees": [95.3, 101.0, 104.6, 108.3, 112.5, 133.8], "iao_charge": 0.99, "iao_charge_in_the_clean_stack": 1.08}, {"atom": "Si96", "bonds_angstrom": {"O107": 1.712, "Si88": 2.382, "Si87": 2.453, "Si95": 2.453}, "bond_angles_degrees": [100.8, 101.9, 103.0, 111.3, 115.4, 121.8], "iao_charge": 0.47, "iao_charge_in_the_clean_stack": 1.08}, {"atom": "O99", "bonds_angstrom": {"Si95": 1.653, "Si94": 1.663}, "bond_angles_degrees": [156.9], "iao_charge": -0.89, "iao_charge_in_the_clean_stack": -0.91}], "distances_across_the_defect_angstrom": {"Si94–Si95": 3.25, "Si94–Si80": 3.29, "Si80–Si95": 3.38, "Si77–Si80": 3.39, "Si77–Si94": 3.64, "Si77–Si95": 4.01}, "new_bonds_angstrom": {"Si94–O99": 1.66, "Si95–Si96": 2.45}, "broken_bonds_angstrom": {"Si96–O99": 3.36}, "largest_move_of_a_host_atom_angstrom": {"within 5 Å": 2.41, "beyond": 0.31}, "localised_orbitals": [{"eV": 0.23, "spin": "both", "filling": 1.0, "share_on_the_near_atoms": 0.45, "largest_shares": {"Si77": 0.1, "Si80": 0.1, "Si71": 0.03, "Si70": 0.03}}, {"eV": 1.06, "spin": "both", "filling": 1.0, "share_on_the_near_atoms": 0.68, "largest_shares": {"Si77": 0.21, "Si80": 0.19, "Si82": 0.06, "Si88": 0.06}}], "included_correction_for_periodic_images_eV": -0.31, "near_atoms_angstrom": {"O99": [0.15, 0.25, 1.35], "Si94": [1.45, -0.79, 1.2], "Si77": [-1.18, -1.27, -1.27], "Si80": [1.18, 1.16, -1.44], "Si95": [-0.64, 1.7, 1.36], "O97": [2.77, 0.09, 1.65], "O105": [1.13, -1.8, 2.49], "O106": [-1.46, 1.6, 2.81], "Si86": [2.55, -2.57, -0.11], "Si84": [-2.59, 2.65, 0.05], "Si88": [2.58, 2.65, -0.26], "Si66": [-2.66, -0.1, -2.74], "Si71": [-0.01, 2.62, -2.82], "Si69": [-0.09, -2.76, -2.73], "Si96": [1.04, 3.49, 1.35], "Si70": [2.62, 0.0, -2.89], "Si82": [-2.72, -2.78, -0.23], "O107": [1.68, 3.75, 2.92], "Si87": [-0.07, 5.28, 0.1]}}, "change of HSE06's formation energy in a cell of twice the area, eV": 0.27, "higher_forms_without_the_electronic_search": {"HSE06": [{"eV_higher": 0.53, "net_spin_moment_mu_B": 0, "new_bonds_angstrom": {"Si94–Si95": 2.59}, "broken_bonds_angstrom": {"Si86–Si94": 2.69}}], "r²SCAN": [{"eV_higher": 0.46, "net_spin_moment_mu_B": 0, "new_bonds_angstrom": {"Si86–O97": 1.65, "Si91–Si94": 2.51, "Si94–Si95": 2.52}, "broken_bonds_angstrom": {"Si86–Si94": 3.16, "Si91–O97": 3.29}}]}}], "charges_tried_and_not_held": {"r²SCAN": {"+4": "a hole lay in the stack's own filled states, wholly or in part", "+3": "a hole lay in the stack's own filled states, wholly or in part", "+2": "a hole lay in the stack's own filled states, wholly or in part", "−3": "the charge or a change of bonds went elsewhere in the stack", "−4": "the charge or a change of bonds went elsewhere in the stack"}}, "agreement_of_the_functionals": {"formation_energies_of_one_sign": "5 of 5"}, "levels_in_a_second_code_eV": {"about": "Single points in VASP 6.6.1, at 600 eV in r²SCAN and 450 eV in HSE06, on the same structures, in the lowest of the spins tried and with no test of where the charge lies, with the same correction, and lined up with our DFT code's band edges by the middle of the clean cell's gap.", "r²SCAN": {"+1/0": 0.06, "0/−1": 0.37, "−1/−2": 1.42}}, "run_times": ["r²SCAN relaxation in our DFT code, 44 runs (288 to 289 atoms): 106 to 2,820 s each on 16 vCPUs (AMD EPYC, Intel Xeon, Intel Xeon 6975P-C).", "search of the defect's forms with the learned potential PET-MAD, 2 runs (288 atoms): 430 to 542 s each on 16 vCPUs (Intel Xeon).", "r²SCAN single point with a search for lower states in our DFT code, 2 runs (288 to 289 atoms): 267 to 2,220 s each on 16 vCPUs (AMD EPYC, Intel Xeon).", "r²SCAN rough single points on the proposed forms in our DFT code, 6 runs (288 atoms): 115 to 291 s each on 16 vCPUs (AMD EPYC, AMD EPYC 9R45, Intel Xeon, Intel Xeon 6975P-C, Intel Xeon Platinum 8488C).", "r²SCAN relaxation in our DFT code, 47 runs (288 atoms): 13 to 47 s each on one H100.", "relaxations with a learned potential, and not DFT, 10 runs (288 atoms): 7 to 16 s each on one shared H100.", "r²SCAN single point with a search for lower states in our DFT code, 8 runs (288 atoms): 17 to 61 s each on one H100.", "HSE06 relaxation in our DFT code, 7 runs (288 to 289 atoms): 370 to 1,224 s each on 32 vCPUs (AMD EPYC, Intel Xeon).", "HSE06 single point with a search for lower states in our DFT code (289 atoms): 1,065 s on 32 vCPUs (AMD EPYC).", "HSE06 relaxation in our DFT code, 7 runs (288 to 578 atoms): 21 to 110 s each on one H100.", "HSE06 single point with a search for lower states in our DFT code, 11 runs (288 atoms): 49 to 207 s each on one H100.", "HISS single point with a search for lower states in our DFT code, 5 runs (288 atoms): 78 to 120 s each on one H100.", "HISS single point with a search for lower states in our DFT code (289 atoms): 1,199 s on 32 vCPUs (AMD EPYC).", "TASK single point with a search for lower states in our DFT code (288 atoms): 44 s on one H100.", "TASK single point with a search for lower states in our DFT code, 5 runs (288 to 289 atoms): 371 to 1,315 s each on 16 vCPUs (AMD EPYC, Intel Xeon)."]}